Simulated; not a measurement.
{"formula": "Cu2InGaTe2Se2", "space_group": "C2", "property": "effective masses", "method": {"name": "r²SCAN+rVV10 without spin–orbit coupling or phonons, as the bare bands' conductivity masses, averaged over each edge's carriers at 300 K", "program": "The DFT code and BoltzTraP2 26.3.1"}, "notes": ["A carrier's mass is the harmonic mean over directions.", "The distance to the next band is the least at one k-point, among the states within 0.1 eV of the edge.", "A density-of-states mass gives the effective density of states at 300 K, and can lie under the conductivity mass where a band isn't parabolic.", "Spin–orbit coupling on its heavy atoms can change the masses markedly.", "The remaining notes are on the crystal's structure and ground state.", "The ground state's two gaps alone don't show whether spin–orbit coupling has inverted the bands.", "r²SCAN+rVV10 puts Cu's and Ag's filled d levels too high, so such a compound's gap is typically 0.6 to 1.1 eV too narrow, and can close.", "With spin–orbit coupling a gap in r²SCAN+rVV10 is usually too narrow, unless the bands are inverted, so it needn't be nearer the real one than the gap without."], "caution": "Some of these results are doubtful; see the notes after them.", "values": {"electron_mass_mₑ": 0.071, "electron_masses_by_direction_mₑ": {"at 19° from a": 0.064, "at 19° from the normal to the ab plane": 0.074, "along b": 0.077}, "electron_density_of_states_mass_mₑ": 0.062, "effective_density_of_conduction_states_at_300_K_per_cm3": 3.9e+17, "conduction_bottom_at": "Γ", "distance_to_the_next_conduction_band_eV": 1.3, "hole_mass_mₑ": 0.57, "hole_masses_by_direction_mₑ": {"along a": 0.35, "along b": 0.67, "normal to the ab plane": 1.1}, "hole_density_of_states_mass_mₑ": 0.95, "effective_density_of_valence_states_at_300_K_per_cm3": 2.3e+19, "valence_top_at": "Γ", "distance_to_the_next_valence_band_eV": 0.01}, "structure": {"cell": {"a": 8.336, "b": 11.744, "c": 5.893, "beta": 134.89}, "sites": [["Cu", "2a", 0, 0, 0], ["Cu", "2b", 0, 0.2748, 0.5], ["In", "2a", 0, 0.5055, 0], ["Ga", "2b", 0, 0.769, 0.5], ["Te", "4c", 0.2236, 0.1433, 0.9858], ["Se", "4c", 0.2354, 0.8826, 0.4725]], "relaxed_in": "r²SCAN+rVV10", "starting_structure": "a calculated one from the Materials Project"}, "ground_state": {"method": "r²SCAN+rVV10", "program": "dft", "energy_above_hull_meV_per_atom": 34, "magnetic_order": "none"}, "notes_on_the_results": {"notes": ["The gap of these bands, 0.35 eV, is well under HSE06's with spin–orbit coupling, 0.81, so a light band's mass is probably too light."], "on_the_method": {"known_error": "These bands' gap is far from HSE06's, which our tests don't cover, and a light band's mass can then be off by a factor of two or more."}}, "run_times": {"this_property": ["r²SCAN+rVV10 single point with band energies, 5 runs (8 atoms, 128 k-points): from 12 s (bands at 75 k-points) to 28 s (bands at 320 k-points) on 16 vCPUs (AMD EPYC), summing to 1.8 min.", "r²SCAN+rVV10 single point with band energies (8 atoms, 128 k-points, bands at 18 k-points): 17 s on 4 vCPUs (AMD EPYC).", "BoltzTraP2, band interpolation and Boltzmann transport (8 atoms, 4 bands, 624 irreducible k-points): 28 s on 4 vCPUs (AMD EPYC).", "Together these used 32 vCPU-minutes."]}}